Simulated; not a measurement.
{"formula": "HfPt2Ag", "space_group": "I4/mmm", "property": "relaxed structure and formation energy", "method": {"name": "r²SCAN", "program": "our DFT code", "known_error": "On alloys and other crystals with few anions or none in our tests, it missed measured formation enthalpies by 0.05 eV per atom and volumes by 1.5% on average. Its competing phases and elements may have used any of our builds. Put on one zero, their energies agreed within 0.13 meV per atom in nine of ten, but about one magnetic run in fifty ended in another state."}, "notes": ["A learned potential took the relaxation's first steps, and DFT finished it. No distortion of lower symmetry was looked for, except any that an order of spins or orbitals brings, so the crystal may be unstable against one.", "The values with spin–orbit coupling rest on a further run, with no atom moved. All the others leave it out. In our tests on six compounds, our DFT code and VASP differed by 0.01 eV per atom on average in the coupling's effect on the formation energy.", "The hull is built from a list of measured and predicted phases of these elements, in the same method. Most of those were relaxed by a learned potential and then loosely by DFT, which in a few left the potential's cell as it was.", "In our tests the cohesive energies of 22 transition metals missed by 0.4 eV per atom on average, and a compound carries its elements' errors in proportion.", "The states at the Fermi level are averaged over about 0.1 eV.", "The formation energy is relative to hcp Hf, fcc Pt and fcc Ag.", "Our list of phases has no other structure of this formula, so none was compared."], "values": {"formation_energy_eV_per_atom": -0.82, "energy_above_hull_meV_per_atom": 62, "cohesive_energy_eV_per_atom": 5.97, "band_gap_eV": 0.0, "states_at_fermi_level_per_eV_per_atom": 0.32, "unenhanced_sommerfeld_coefficient_mJ_per_K2_per_mol_of_atoms": 0.75, "density_g_per_cm3": 16.95, "volume_Å3_per_atom": 16.57, "magnetic_order": "none", "formation_energy_with_spin_orbit_eV_per_atom": -0.8, "band_gap_with_spin_orbit_eV": 0.0, "states_at_fermi_level_with_spin_orbit_per_eV_per_atom": 0.33, "dimensions_of_bonding": 3, "is_polar": false, "nearest_neighbours_Å": {"Hf–Pt": 2.84, "Pt–Ag": 2.84}, "neighbours": {"Hf": "8 Pt at 2.84 Å and 4 Ag at 2.90 Å [cuboctahedron]", "Pt": "4 Hf at 2.84 Å, 4 Ag at 2.84 Å and 4 Pt at 2.90 Å [cuboctahedron]", "Ag": "8 Pt at 2.84 Å and 4 Hf at 2.90 Å [cuboctahedron]"}, "lowest_mixture_of_other_formulas": [{"formula": "Hf7Pt10", "space_group": "Cmce", "share_of_atoms": 0.386, "formation_energy_eV_per_atom": -1.201, "structure_is_by_analogy": true}, {"formula": "HfPt3", "space_group": "P6_3/mmc", "share_of_atoms": 0.364, "formation_energy_eV_per_atom": -1.15, "structure_is_from": "the Materials Project"}, {"formula": "Ag", "share_of_atoms": 0.25}], "energy_above_that_mixture_meV_per_atom": 62}, "structure": {"cell": {"a": 4.1, "c": 7.885}, "sites": [["Hf", "2a", 0, 0, 0], ["Pt", "4d", 0, 0.5, 0.25], ["Ag", "2b", 0, 0, 0.5]], "relaxed_in": "r²SCAN", "before_relaxation": {"source": "a calculated one from the Alexandria database", "space_group": "I4/mmm", "cell": {"a": 4.129, "c": 7.925}, "sites": [["Hf", "2a", 0, 0, 0], ["Pt", "4d", 0, 0.5, 0.25], ["Ag", "2b", 0, 0, 0.5]]}}, "notes_on_the_results": {"notes": ["No lower state came from starting with parallel spins."]}, "run_times": {"relaxation_and_ground_state": ["The learned potential PET-MAD, first guess at the structure, which DFT may not use (4 atoms): 16 s on 4 vCPUs (Intel Xeon).", "Our DFT code, r²SCAN single point, 4 runs (4 atoms): from 6 s (432 k-points, light settings) to 15 s (432 k-points, spin-polarised, light settings) on 4 vCPUs (Intel Xeon), summing to 44 s.", "Our DFT code, r²SCAN relaxation (4 atoms, 600 k-points, 5 steps): 13 s on 4 vCPUs (Intel Xeon).", "Our DFT code, r²SCAN relaxation (4 atoms, 3,456 k-points, 6 steps): 25 s on 16 vCPUs (Intel Xeon).", "Our DFT code, r²SCAN single point with band energies (4 atoms, 800 k-points, bands at 301 k-points): 29 s on 4 vCPUs (Intel Xeon).", "Our DFT code, r²SCAN single point with density of states (4 atoms, 2,025 k-points): 18 s on 4 vCPUs (Intel Xeon).", "Our DFT code, r²SCAN+SOC single point with density of states (4 atoms, 2,025 k-points): 11 s on 16 vCPUs (AMD EPYC).", "Together these used 18 vCPU-minutes."]}}